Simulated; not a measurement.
{"formula": "Rb2PaOs3O12", "space_group": "C2", "property": "relaxed structure and formation energy", "method": {"name": "r²SCAN", "program": "dft", "known_error": "On compounds of Pa to Cm in our tests, with or without rVV10, it missed over 50 measured formation enthalpies by 0.07 to 0.08 eV per atom and 147 volumes by 2.2% on average. Its competing phases and elements may have used any of our builds. Put on one zero, their energies agreed within 0.13 meV per atom in nine of ten, but about one magnetic run in fifty ended in another state."}, "notes": ["A learned potential took the relaxation's first steps, and DFT finished it. No distortion of lower symmetry was looked for, except any that an order of spins or orbitals brings, so the crystal may be unstable against one.", "The values with spin–orbit coupling rest on a further run, with no atom moved and the spins started along c. All the others leave it out. With Pa to Cm we haven't tested the coupling's effect on the formation energy against measurement, and it can differ much between functionals and between programs.", "The hull is built from a list of measured and predicted phases of these elements, in the same method. Most of those were relaxed by a learned potential and then loosely by DFT, which in a few left the potential's cell as it was.", "In our tests the cohesive energies of 22 transition metals missed by 0.4 eV per atom on average, and a compound carries its elements' errors in proportion.", "In our tests the cohesive energies of Th to Cm missed by up to 1 eV per atom.", "The states at the Fermi level are averaged over about 0.1 eV.", "A label such as Os1 counts that element's sites, in the structure's order.", "The formation energy is relative to bcc Rb, tetragonal Pa, hcp Os and O₂ molecules.", "Our list of phases has no other structure of this formula, so none was compared.", "Few compounds of Pa have been made, so a missing competing phase is likelier than usual.", "Protactinium has no stable isotope, so this crystal is radioactive.", "Without a U, r²SCAN can turn an insulating oxide or halide with moments into a metal.", "The magnetic orders were compared without spin–orbit coupling, which is strong on Os, and can change which is lowest.", "r²SCAN can give a metal moments that are too large, or that the real one lacks, and can choose the wrong order."], "structure": {"cell": {"a": 12.458, "b": 7.231, "c": 7.52, "beta": 123.75}, "sites": [["Rb", "4c", 0.1127, 0, 0.8518], ["Pa", "2a", 0, 0.4912, 0], ["Os", "2b", 0, 0.4865, 0.5], ["Os", "4c", 0.249, 0.2391, 0.4996], ["O", "4c", 0.0781, 0.489, 0.8032], ["O", "4c", 0.1112, 0.2881, 0.5324], ["O", "4c", 0.1166, 0.6704, 0.5322], ["O", "4c", 0.1349, 0.2749, 0.1947], ["O", "4c", 0.1354, 0.705, 0.1949], ["O", "4c", 0.1982, 0.9875, 0.4683]], "relaxed_in": "r²SCAN", "before_relaxation": {"source": "a calculated one from the Alexandria database", "space_group": "R-3m", "cell": {"a": 7.284, "c": 18.913}, "sites": [["Rb", "6c", 0, 0, 0.3757], ["Pa", "3a", 0, 0, 0], ["Os", "9d", 0.5, 0, 0.5], ["O", "18h", 0.1253, 0.8747, 0.1765], ["O", "18h", 0.1431, 0.8569, 0.9358]]}}, "values": {"formation_energy_eV_per_atom": -1.828, "energy_above_hull_meV_per_atom": 28, "cohesive_energy_eV_per_atom": 5.51, "band_gap_eV": 0.0, "states_at_fermi_level_per_eV_per_atom": 0.3, "unenhanced_sommerfeld_coefficient_mJ_per_K2_per_mol_of_atoms": 0.71, "density_g_per_cm3": 6.87, "volume_Å3_per_atom": 15.65, "magnetic_order": "antiferromagnetic", "kind_of_order_is_decided_in_this_method": true, "net_moment_μB_per_formula_unit": 0.0, "formation_energy_with_spin_orbit_eV_per_atom": -1.842, "band_gap_with_spin_orbit_eV": 0.0, "states_at_fermi_level_with_spin_orbit_per_eV_per_atom": 0.31, "dimensions_of_bonding": 3, "is_polar": true, "nearest_neighbours_Å": {"Os–O": 1.88, "Pa–O": 2.15, "Rb–O": 3.14}, "neighbours": {"Rb": "15 O at 3.14 to 3.73 Å [3 more O at 4.12 to 4.23 Å]", "Pa": "6 O (2 at 2.15, 2 at 2.16 and 2 at 2.18 Å) [PaO₆ octahedron]", "Os1 and Os2": "6 O at 1.88 to 1.93 Å [OsO₆ octahedron, angles 83 to 95°]", "O1, O4 and O5": "1 Os at 1.92 to 1.93 Å, 1 Pa at 2.15 to 2.18 Å and 3 Rb at 3.14 to 3.73 Å", "O2, O3 and O6": "2 Os at 1.88 to 1.91 Å (140 to 148° apart) and 2 Rb at 3.17 to 3.61 Å"}, "shortest_distances_of_other_pairs_Å": {"Os–Os": 3.58, "Pa–Os": 3.75}, "lowest_mixture_of_other_formulas": [{"formula": "RbOs2O6", "space_group": "Fd-3m", "share_of_atoms": 0.667, "formation_energy_eV_per_atom": -1.338, "structure_is_from": "the Materials Project"}, {"formula": "Pa2O5", "space_group": "R-3m", "share_of_atoms": 0.13, "formation_energy_eV_per_atom": -3.848, "structure_is_from": "our own calculations"}, {"formula": "RbOsO4", "space_group": "I4_1/a", "share_of_atoms": 0.111, "formation_energy_eV_per_atom": -1.397, "structure_is_by_analogy": true}, {"formula": "RbPaO3", "space_group": "Pm-3m", "share_of_atoms": 0.093, "formation_energy_eV_per_atom": -3.357, "structure_is_from": "the Materials Project"}], "energy_above_that_mixture_meV_per_atom": 28}, "notes_on_the_results": {"notes": ["The crystal's relaxation began in space group R-3m with 18 atoms in the primitive cell, and didn't keep that symmetry.", "Through its 6 O, Pa shares corners with 6 Os. Through its 6 O, each Os shares corners with 2 Pa and 4 Os (Os–O–Os 140 to 148°). That count leaves out Rb.", "Against the structure on which the magnetic orders were first compared, the lowest one's relaxation shifts atoms by up to 0.10 Å."]}, "run_times": {"relaxation_and_ground_state": ["The learned potential PET-MAD, first guess at the structure, which DFT may not use (18 atoms): 14 s on 4 vCPUs (Intel Xeon).", "r²SCAN single point, 5 runs (18 atoms): from 12 s (4×4×4 k-mesh, light settings) to 49 s (4×4×4 k-mesh, spin-polarised, light settings) on 4 vCPUs (Intel Xeon), summing to 3.0 min.", "r²SCAN single point, 17 runs: from 8 s (18 atoms, 4×4×4 k-mesh, spin-polarised, light settings) to 4.6 min (36 atoms, 200 k-points, spin-polarised) on 16 vCPUs, summing to 15 min.", "r²SCAN relaxation, 9 runs: from 13 s (18 atoms, 162 k-points, 5 steps) to 10 min (36 atoms, 200 k-points, spin-polarised, 11 steps) on 16 vCPUs (Intel Xeon), summing to 27 min.", "r²SCAN single point with band energies (36 atoms, 168 k-points, bands at 148 k-points, spin-polarised): 3.8 min on 16 vCPUs (Intel Xeon).", "r²SCAN single point with density of states (36 atoms, 32 k-points, 256-point k-mesh for the density of states, spin-polarised): 2.0 min on 16 vCPUs (Intel Xeon).", "r²SCAN+SOC single point with density of states (36 atoms, 32 k-points, 256-point k-mesh for the density of states): 4.7 min on 16 vCPUs (Intel Xeon).", "Together these used 14 vCPU-hours."]}}